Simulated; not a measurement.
{"reaction": "Sc(Me-amd)3 + H2O → Sc(OH)(Me-amd)2 + HMe-amd", "what": "Exchange of Me-amd in tris(N,N'-dimethylacetamidinato)scandium with H2O, in the gas", "ligands": {"Me-amd": "N,N'-dimethylacetamidinato", "OH": "hydroxo"}, "about": "Each species is calculated as one uncharged molecule in vacuum, in its lowest form found, whatever its form in a real solid, liquid or vapour. Molecules are chosen to fill series, and some have never been made.", "series": ["Exchange of Me-amd in M(Me-amd)3 with H2O, in the gas", "Exchange of X in ScX3 with H2O, in the gas"], "method": {"program": "The DFT code, in Gaussian basis sets, with all electrons and scalar relativity (X2C).", "structures": "Shapes, conformers and spins were searched with the learned potential OrbMol-v2. The lowest few of each spin were then relaxed in PBE0-D3(BJ), which also gave the harmonic vibrations. That used x2c-TZVPPall on C and H, and the energies' basis on other atoms.", "energies": "Single points on those structures, each with a search for lower electronic states, in x2c-TZVPPall (quadruple zeta from K on) with added diffuse functions, and with no counterpoise correction. Open shells are unrestricted, and so is a singlet where that lowers it. Each species has the spin that is lowest in ωB97M-V, which is the main method. ωB97M(2) is a double hybrid.", "thermal_terms": "An ideal gas at 1 bar, of rigid rotors with PBE0-D3(BJ)'s unscaled harmonic vibrations. The entropy of modes under about 100 cm⁻¹ is damped by Grimme's formula. Only one conformer counts, so entropies and free energies of floppy molecules are rough. All the methods share these terms, and the spin–orbit shift.", "charges_and_bond_orders": "Intrinsic charges and spin populations come from the DFT code's own form of intrinsic atomic orbitals, and bond orders are Wiberg–Mayer indices in similar orbitals.", "spin_orbit_coupling": "Only degenerate radicals' first-order lowering is counted, from their PBE0 orbitals, or for a free atom from the DFT code's built-in PBE atom."}, "check_against_measurements": "This reaction counts as unchecked, as the check had too few cases like it. On 30 measured exchange enthalpies (nearly all the mean, per ligand, of replacing all of a centre's halides, methyls or hydrides with HF or water), ωB97M-V is off by a mean of 5 kJ/mol (11%), and passes the marks that were set beforehand.", "check_of_the_search": "Of 139 random reactions that were searched again, with 2.5 times the effort and other random starts, 0 of 263 species and 2 of 32 saddles came out over 4 kJ/mol lower. The largest fall in a barrier was 41 kJ/mol (13%). The reaction enthalpies moved by a mean of 0.1 kJ/mol (0.04%). That leaves out 1 whose repeat hadn't ended.", "products_less_reactants": {"enthalpy_at_298_K_kJ_per_mol": {"ωB97M-V": 14.9, "PBE0-D3(BJ)": 14.8, "r²SCAN-D4": 12.4, "ωB97M(2)": 18.6}, "agreement": "The 4 values agree on its sign. They span 6 kJ/mol, or 41% of ωB97M-V's.", "its_parts_kJ_per_mol": {"ωB97M-V electronic energy": 13.2, "spin–orbit shift": 0.0, "PBE0-D3(BJ) zero-point energy": 4.2, "heating to 298 K": -2.4}, "PBE0-D3(BJ)_entropy_at_298_K_J_per_mol_K": 62, "ωB97M-V_Gibbs_energy_at_1_bar_kJ_per_mol": {"298 K": -3, "500 K": -18, "700 K": -33}, "D3(BJ)_dispersion's_part_of_PBE0's_value_kJ_per_mol": 18.2}, "barrier": {"path": "One step, in the reactant's spin, in which one molecule of the co-reactant binds to the centre, and passes a hydrogen to the leaving ligand's donor atom. No other mechanism was searched, and one may be faster. Any complex of the two reactants isn't calculated here. Where a Lewis acid meets a base such as NH3 or H2O, the barrier from their complex can be higher by 100 kJ/mol or more.", "no_result": "The learned potential OrbMol-v2 found a saddle point, but neither PBE0-D3(BJ) nor ωB97M-V gave one from it that joins these reactants and products. That doesn't show that there is none."}, "species": [{"species": "Sc(Me-amd)3", "name": "tris(N,N'-dimethylacetamidinato)scandium", "formula": "C12H27N6Sc", "spin": "singlet", "starts_relaxed": {"by the learned potential": 32, "by DFT, until clearly higher": 1}, "in_PBE0-D3(BJ)": {"bonds_to_the_centre": [{"ligand": "Me-amd", "count": 3, "binds": "by 2 of its 2 possible donor atoms", "distances_Å": {"Sc–N": [2.183, 2.194]}, "sum_of_those_bonds'_orders": 0.85, "ligand's_intrinsic_charge_e": -0.46}], "angles_degrees": {"N–Sc–N": [61, 98, 102, 105, 151]}, "centre's_charge_e": {"intrinsic": 1.36, "Bader": 2.1}, "dipole_moment_D": 0.64, "highest_filled_level_eV": -5.42, "orbital_gap_eV": 5.12, "zero_point_energy_kJ_per_mol": 1029.7, "entropy_at_298_K_J_per_mol_K": 741, "strongest_harmonic_infrared_bands_[cm⁻¹,km/mol]": [[388, 316], [1256, 402], [1605, 1006], [2980, 722], [3025, 275]], "atoms_Å": "Sc 0.000 0.000 0.000; C 2.183 0.463 -2.633; N 1.615 -0.163 -1.476; C 2.329 -0.922 -0.660; C 3.779 -1.242 -0.870; N 1.662 -1.357 0.400; C 2.306 -2.131 1.420; H 3.015 1.140 -2.400; H 1.412 1.059 -3.123; H 2.546 -0.261 -3.375; H 3.958 -2.306 -0.714; H 4.385 -0.703 -0.137; H 4.118 -0.966 -1.865; H 3.191 -1.637 1.844; H 1.605 -2.291 2.240; H 2.623 -3.121 1.066; C 1.188 3.180 0.623; N 0.607 1.902 0.909; C -0.199 1.705 1.940; C -0.562 2.767 2.934; N -0.701 0.480 2.011; C -1.648 0.120 3.025; H 1.862 3.530 1.416; H 0.443 3.970 0.452; H 1.784 3.100 -0.286; H -0.466 2.383 3.950; H -1.608 3.056 2.799; H 0.056 3.655 2.829; H -2.000 -0.895 2.837; H -2.532 0.771 3.043; H -1.214 0.131 4.034; C -1.907 1.895 -2.165; N -1.557 0.781 -1.333; C -2.036 -0.435 -1.541; C -3.013 -0.775 -2.626; N -1.548 -1.358 -0.724; C -1.906 -2.739 -0.860; H -2.976 2.141 -2.122; H -1.365 2.776 -1.818; H -1.645 1.750 -3.222; H -3.819 -1.394 -2.229; H -3.441 0.113 -3.085; H -2.513 -1.359 -3.403; H -1.317 -3.329 -0.158; H -2.965 -2.927 -0.634; H -1.711 -3.140 -1.864"}}, {"species": "H2O", "name": "water", "formula": "H2O", "smiles": "O", "spin": "singlet"}, {"species": "Sc(OH)(Me-amd)2", "name": "bis(N,N'-dimethylacetamidinato)(hydroxo)scandium", "formula": "C8H19N4OSc", "spin": "singlet", "starts_relaxed": {"by the learned potential": 32, "by DFT, until clearly higher": 1}, "in_PBE0-D3(BJ)": {"bonds_to_the_centre": [{"ligand": "OH", "count": 1, "distances_Å": {"Sc–O": 1.869}, "bond_order": 0.95, "relaxed_force_constant_N_per_m": 341, "ligand's_intrinsic_charge_e": -0.47}, {"ligand": "Me-amd", "count": 2, "binds": "by 2 of its 2 possible donor atoms", "distances_Å": {"Sc–N": [2.176, 2.186]}, "sum_of_those_bonds'_orders": 0.86, "ligand's_intrinsic_charge_e": -0.45}], "angles_degrees": {"N–Sc–N": [61, 99, 130, 135], "N–Sc–O": [113, 115]}, "centre's_charge_e": {"intrinsic": 1.39, "Bader": 2.11}, "dipole_moment_D": 2.26, "highest_filled_level_eV": -5.45, "orbital_gap_eV": 5.09, "zero_point_energy_kJ_per_mol": 717.9, "entropy_at_298_K_J_per_mol_K": 631, "strongest_harmonic_infrared_bands_[cm⁻¹,km/mol]": [[700, 267], [1263, 204], [1438, 232], [1607, 927], [2986, 450]], "atoms_Å": "Sc 0.000 0.000 0.000; O 1.526 -0.556 -0.923; H 2.302 -0.843 -1.390; C -2.594 -2.178 -0.726; N -1.819 -0.972 -0.725; C -2.242 0.145 -1.293; C -3.552 0.276 -2.010; N -1.409 1.171 -1.174; C -1.727 2.459 -1.714; H -2.765 -2.577 -1.734; H -3.573 -2.063 -0.243; H -2.054 -2.946 -0.170; H -4.075 -0.673 -2.088; H -4.193 0.988 -1.485; H -3.390 0.675 -3.013; H -0.934 3.161 -1.456; H -2.664 2.872 -1.317; H -1.810 2.455 -2.809; C 0.787 2.836 1.828; N 0.449 1.469 1.556; C 0.211 0.590 2.516; C 0.274 0.909 3.979; N -0.101 -0.624 2.082; C -0.417 -1.684 2.993; H 1.722 2.941 2.393; H 0.003 3.373 2.377; H 0.929 3.360 0.883; H -0.689 0.698 4.448; H 1.012 0.268 4.466; H 0.535 1.947 4.163; H -1.294 -1.466 3.618; H 0.413 -1.930 3.668; H -0.646 -2.587 2.426"}}, {"species": "HMe-amd", "name": "N,N'-dimethylacetamidine", "formula": "C4H10N2", "smiles": "CN=C(C)NC", "spin": "singlet"}], "run_times": ["search over shapes, conformers and spins, with the learned potential OrbMol-v2, 4 runs (3 to 46 atoms): 13 to 658 s each on 4 vCPUs (AMD EPYC).", "PBE0-D3(BJ) relaxations and vibrations, in the DFT code, 2 runs (33 to 46 atoms): 396 to 1,238 s each on 16 vCPUs (AMD EPYC).", "single points in four functionals, with PBE0's charges and bond orders, in the DFT code, 2 runs (33 to 46 atoms): 261 to 587 s each on 16 vCPUs (AMD EPYC).", "PBE0-D3(BJ) relaxations and vibrations, in the DFT code, 2 runs (3 to 16 atoms): 7 to 44 s each on 4 vCPUs (AMD EPYC).", "single points in four functionals, with PBE0's charges and bond orders, in the DFT code, 2 runs (3 to 16 atoms): 13 to 51 s each on 4 vCPUs (AMD EPYC).", "search for the saddle point, with the learned potential OrbMol-v2 (49 atoms): 1,224 s on 4 vCPUs (Intel Xeon).", "PBE0-D3(BJ) saddle search and vibrations, in the DFT code (49 atoms): 3,390 s on 32 vCPUs (AMD EPYC).", "ωB97M-V saddle search, relaxations and vibrations, in the DFT code (49 atoms): 138 s on one H200."]}